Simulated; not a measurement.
{"formula": "AgI3O8", "space_group": "Pnc2", "property": "point defect", "of": {"defect": "Ag vacancy", "site": ["Ag", "2a", 0, 0, 0]}, "method": {"name": "r²SCAN supercell at one k-point, searched from several starting structures in PBEsol, corrected for its size, and set against HSE06's band edges", "program": "VASP 6.6.1, with our DFT code for the band edges and the permittivity, and pydefect 0.10.1 for the correction", "known_error": "This sort of defect wasn't checked systematically, but donors' levels deeper than 0.1 eV were 0.4 eV from measured ones on average, and anion vacancies' 0.6 eV, and localised holes were up to 0.8 eV too deep; formation energies were 0.5 eV off for Schottky and Frenkel pairs, nearly all in halides, and a like calculation of neutral oxygen vacancies was 0.8 eV off."}, "notes": ["Charges from +1 to −1 were calculated, in a supercell of 96 atoms whose images lie 11.6 Å apart. There, at one mean-value k-point, away from Γ, VASP relaxed nine defect structures with PBEsol, and then, with r²SCAN, the best at each charge that the defect held. A relaxation stops, often at its first step in the second functional, once it is predicted to gain under 4 meV more in the first or 8 meV in the second, and that gain is counted. One that runs out of steps may have up to 50 meV left. The size correction (after Kumagai and Oba) uses a static permittivity of 8 to 22 by axis. Of two sites it is on the one that is lowest at a charge of −1, by 0.11 eV in PBEsol. Its other charges were started only there, and on another site its levels may differ.", "The remaining notes are on the crystal's structure and ground state.", "r²SCAN puts Cu's and Ag's filled d levels too high, so such a compound's gap is typically 0.8 to 1.5 eV too narrow, and can close.", "With spin–orbit coupling a gap in r²SCAN is usually too narrow, so it needn't be nearer the real one than the gap without."], "caution": "Some of these results are doubtful; see the notes after them.", "values": {"host_band_gap_eV": 3.73, "stable_charges": [0, -1], "further_charges_may_be_stable": true, "transition_levels": [{"charges": "0/-1", "above_valence_band_eV": 0.94, "below_conduction_band_eV": 2.79, "kind": "hole localised at the defect"}], "formation_energy_with_fermi_level_at_valence_band_top_eV": {"0": 0.85, "-1": 1.79}, "formation_energy_with_fermi_level_in_mid_gap_eV": -0.08, "growth_for_these_energies": {"chemical_potentials_from_elements_at_0_K_eV": {"Ag": -0.8}, "in_equilibrium_with": ["solid AgIO₃ from the Materials Project"]}, "unpaired_electrons": {"0": 1, "-1": 0}, "capture_of_a_carrier": {"charge_before": 0, "captures": "electron", "zero_phonon_line_eV": 2.79, "relaxation_energy_eV": 0.66, "mean_phonon_energy_meV": 48, "huang_rhys_factor": null, "classical_barrier_to_nonradiative_capture_eV": 1.73, "emission_peak_if_radiative_eV": 2.13, "emission_width_at_300_K_eV": 0.49}}, "structure": {"cell": {"a": 8.19, "b": 8.168, "c": 11.74}, "sites": [["Ag", "2a", 0, 0, 0], ["Ag", "2b", 0.5, 0, 0.028], ["I", "2a", 0, 0, 0.5731], ["I", "2b", 0.5, 0, 0.4507], ["I", "4c", 0.2542, 0.2192, 0.8221], ["I", "4c", 0.2717, 0.7445, 0.705], ["O", "4c", 0.0526, 0.1655, 0.67], ["O", "4c", 0.079, 0.2454, 0.4124], ["O", "4c", 0.2348, 0.5689, 0.6152], ["O", "4c", 0.2336, 0.5903, 0.0877], ["O", "4c", 0.2755, 0.0031, 0.8461], ["O", "4c", 0.3331, 0.5445, 0.8531], ["O", "4c", 0.4188, 0.2387, 0.4379], ["O", "4c", 0.4876, 0.7382, 0.1822]], "relaxed_in": "r²SCAN", "starting_structure": "a measured one from the Crystallography Open Database"}, "ground_state": {"method": "r²SCAN", "program": "our DFT code", "energy_above_hull_meV_per_atom": 0, "magnetic_order": "none"}, "notes_on_the_results": {"notes": ["Aligned by the mean electrostatic potential, HSE06's valence-band top lies 0.85 eV below r²SCAN's, and its conduction-band bottom 0.33 eV above r²SCAN's, whose gap is 2.55 eV with the supercell's settings. These values leave out spin–orbit coupling, which narrows the ground state's gap by 0.22 eV. Unless it is said below, a deep level stays put while those edges move, so its depth changes by that edge's shift.", "At the level (0/−1) the hole is localised on a single Ag (one with 4 O neighbours). Its energy is taken from the orbital that it empties, in the distorted cell with that orbital filled, since r²SCAN would spread it out, and moves with the valence-band top from r²SCAN to HSE06. It isn't known whether the defect can turn positive, since no starting structure put a second hole into the first one's distortion.", "At a charge of −1, its 6 nearest O (at first 2.41 to 2.89 Å away) move by up to 0.3 Å outwards. At a charge of 0 the defect has the localised hole. 68% of its orbital is on one Ag, with 7% on one O nearby. The Ag's 4 bonds to O, of 2.34 to 2.49 Å, change by between −0.20 and +0.02 Å. The Ag moves 0.26 Å relative to those neighbours.", "By these energies the crystal can't form from I₂ and O₂ at 1000 K and 1 bar (−1.06 eV for I and −1.10 eV for O), so the growth that needs the least of those gases is taken, whether or not it is the best.", "At a charge of 0 the defect can capture an electron from the conduction-band bottom, which frees 2.79 eV. The atoms then move, by 5.2 amu^½ Å in mass-weighted distance, and give 0.66 eV to phonons, so the emission peaks at 2.13 eV. Of that relaxation, 0.23 eV is the correction for the cell's size, mostly for the ions' polarisation beyond it. The motion and its forces are only those within the cell. By the forces that set off that motion, the phonons' mean energy is 48 meV, and so the Huang–Rhys factor is 14. That makes the band 0.42 eV wide at half its height in the cold, and 0.49 eV at 300 K. The two states' parabolas cross 1.7 eV up, which is the classical barrier to capture without light. Any error in HSE06's gap passes into these energies. Stiff modes rule the phonons' mean energy, and far softer ones the atoms' motion, so that Huang–Rhys factor can't be trusted. The electron is taken from its band's edge, though by this method it first traps itself in this crystal, by 1.18 eV, which would lower the zero-phonon line by as much. In our tests in GaN, this method's emission peaks were 0.15 to 0.9 eV too low.", "By this method a hole also traps itself in the perfect crystal, by 0.65 eV, so no more than the rest of its depth binds it to the defect.", "With the Fermi level at the valence-band top, the formation energy is 1.95 eV at a charge of +1. By these runs that charge is never stable, and in a larger cell the defect may not keep it.", "With the Fermi level less than 1.94 eV below the conduction-band bottom its energy is below zero, so it would form until it had pushed the Fermi level back.", "HSE06 often makes so wide a gap too narrow, by a few tenths of an eV or, in the widest, by over 2 eV, so levels may lie further from one edge or both than is given, and one just inside the true gap may be missed. The edges' error also passes into the formation energies of charged states, and of those with a shallow or localised carrier.", "The remaining notes are on the crystal's structure and ground state.", "The ground state's band edges weren't searched for again with spin–orbit coupling, so its gap with that may be too wide."]}, "run_times": {"this_property": ["Our DFT code, r²SCAN single point (48 atoms, 18 k-points): 40 s on 4 vCPUs (AMD EPYC).", "Our DFT code, HSE06 single point with band energies (48 atoms, 18 k-points, bands at 2 k-points): 9.1 min on 32 vCPUs (AMD EPYC).", "Our DFT code, r²SCAN single point with band energies (48 atoms, 24 k-points, bands at 4 k-points): 23 s on 16 vCPUs (AMD EPYC).", "Our DFT code, r²SCAN DFPT Γ-point phonons, permittivity and Born charges with their ground state (48 atoms, 24 k-points, further k-points of its own for the field's response): 8.5 min on 16 vCPUs (AMD EPYC).", "pydefect, finite-size charge corrections, 14 runs: 2 to 6 s each on 4 vCPUs, summing to 50 s.", "Its runs, timed or not, include those on the perfect crystal, and any on an element, but not those behind its hull of competing phases."]}}